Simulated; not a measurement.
{"formula": "MgPd3B", "space_group": "Cm", "property": "orbital make-up of the electronic states", "method": {"name": "r²SCAN, with Löwdin's projections of the states", "program": "our DFT code", "known_error": "In our tests on 61 crystals, our DFT code and VASP agreed within 0.05 eV on a centre and 1 point on a share nine times in ten, but another choice of orbitals often changes a share by 10 to 60% of itself, and typically moves a centre by 0.1 eV, or by 0.3 for an early metal's d and 0.7 for a metal's p."}, "notes": ["Our DFT code projects the states on free atoms' orbitals, made orthogonal by Löwdin's method, and our own script averages over energy, so counts and shares are approximate.", "A shell's centre is the mean energy of the middle 80% of its filled states, over all its element's atoms, and its marks are the means around their 10% and 90% points. Its count includes its share of the bonds, so a formally empty shell has one too.", "Energies are from the Fermi level, and states are counted down to −12 eV, or −17 for B 2p. A shell may have gaps between its marks, so its centre is a mean and needn't be a level. Weight in a distant band can pull a mark far out, and the centre too.", "Densities of states are of both spins, and are converged to about 5%, except beside narrow peaks and in dips. Those at the Fermi level are averaged over about 0.1 eV, so beside a steep edge they take in its tail.", "The rest of the states lies in shells that aren't named, such as most elements' outer s, or in no orbital, as between the atoms. Most metals' empty p shells aren't projected on, so their neighbours' counts and shares take in part of that weight."], "structure": {"cell": {"a": 8.196, "b": 7.89, "c": 5.58, "beta": 129.05}, "sites": [["Mg", "2a", 0, 0, 0], ["Mg", "2a", 0.4523, 0, 0.9987], ["Pd", "2a", 0.0477, 0, 0.5398], ["Pd", "2a", 0.3995, 0, 0.4744], ["Pd", "4b", 0.2088, 0.3092, 0.4998], ["Pd", "4b", 0.2468, 0.2867, 0.0371], ["B", "4b", 0.4844, 0.2526, 0.5706]], "relaxed_in": "r²SCAN", "starting_structure": "a calculated one from the Alexandria database"}, "values": {"filled_shells": {"Pd 4d": {"electrons_per_atom": 9.3, "centre_eV": -3.52, "lower_mark_eV": -5.6, "upper_mark_eV": -1.9}, "B 2p": {"electrons_per_atom": 2.5, "centre_eV": -4.61, "lower_mark_eV": -6.5, "upper_mark_eV": -1.0}}, "states_at_the_fermi_level_per_eV_per_atom": 0.21, "mean_states_per_eV_per_atom_in_ranges_from_the_fermi_level": {"−1.5 to 0 eV": 0.31, "−0.3 to 0 eV": 0.2, "0 to 0.3 eV": 0.23, "0 to 1.5 eV": 0.27}, "shares_at_the_fermi_level_percent": {"Pd 4d": 37, "B 2p": 24, "the rest": 39}, "states_at_the_fermi_level_per_eV_per_atom_of_its_element": {"Pd 4d": 0.13, "B 2p": 0.25}}, "ground_state": {"method": "r²SCAN", "program": "our DFT code", "energy_above_hull_meV_per_atom": 58, "magnetic_order": "none"}, "notes_on_the_results": {"notes": ["Within 1.5 eV of the Fermi level the density of states, per eV and atom and averaged over about 0.1 eV, is highest (0.67) at the lower end of that range. Within 1.5 eV of the Fermi level it is lowest (0.18) at −0.85 eV."]}, "run_times": {"this_property": ["Our DFT code, r²SCAN single point with density of states (10 atoms, 392 k-points, 2,535-point k-mesh for the density of states): 1.9 min on 16 vCPUs (Intel Xeon)."]}}